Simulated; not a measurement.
{"formula": "La4Rh2Au5", "space_group": "P2/m", "property": "Mössbauer parameters", "of": {"nucleus": "197Au"}, "method": {"name": "r²SCAN", "program": "dft", "known_error": "Those of linear gold(I) were 11 to 38% too small, and those of square-planar gold(III) up to 1.9 mm/s off, most of all where the measured one is near zero."}, "notes": ["Spin–orbit coupling is left out, which can move the gradients at and beside Au. In our tests it moved some heavy elements' by next to nothing, and Bi's in Bi₂Se₃ by over half.", "The line was fitted to shifts from −1.47 to +2.45 mm/s, so one outside that range may be further off."], "structure": {"cell": {"a": 7.381, "b": 3.946, "c": 9.179, "beta": 92.68}, "sites": [["La", "2m", 0.2621, 0, 0.607], ["La", "2m", 0.2891, 0, 0.1531], ["Rh", "2n", 0.4553, 0.5, 0.3557], ["Au", "1b", 0, 0.5, 0], ["Au", "2n", 0.0746, 0.5, 0.3562], ["Au", "2n", 0.344, 0.5, 0.8859]], "relaxed_in": "r²SCAN", "starting_structure": "a calculated one from the Alexandria database"}, "values": {"sites": {"Au1": {"isomer_shift_mm_per_s": null, "quadrupole_splitting_mm_per_s": -4.03, "Vzz_1e21_V_per_m2": -37.0, "asymmetry": 0.4, "Vzz_axis": "towards a neighbouring Au"}, "Au2": {"isomer_shift_mm_per_s": null, "quadrupole_splitting_mm_per_s": 1.97, "Vzz_1e21_V_per_m2": 17.6, "asymmetry": 0.58, "Vzz_axis": "along b"}, "Au3": {"isomer_shift_mm_per_s": null, "quadrupole_splitting_mm_per_s": -4.16, "Vzz_1e21_V_per_m2": -35.6, "asymmetry": 0.8, "Vzz_axis": "towards a neighbouring Au"}}}, "ground_state": {"method": "r²SCAN", "program": "dft", "energy_above_hull_meV_per_atom": 19, "magnetic_order": "none"}, "notes_on_the_results": {"notes": ["The parameters are for atoms at rest. Velocities are for the γ ray of 77.3 keV. The splitting has the sign of eQVzz, for the ground level's tabulated quadrupole moment Q of +547 mb (Stone, IAEA, INDC(NDS)-0833, 2021). A site's number counts its element's sites in the structure's order.", "At Au1 the isomer shift comes out as +5.45 mm/s.", "At Au2 the isomer shift comes out as +6.63 mm/s.", "At Au3 the isomer shift comes out as +5.61 mm/s.", "By Löwdin's projections in the DFT code, Au1's d orbitals hold 9.67 electrons, and dxy + dx²−y² − (dxz + dyz)/2 − dz² is +0.01, with z along the axis of Vzz; Au2's d orbitals hold 9.65 electrons, and dxy + dx²−y² − (dxz + dyz)/2 − dz² is 0.00, with z along the axis of Vzz; Au3's d orbitals hold 9.65 electrons, and dxy + dx²−y² − (dxz + dyz)/2 − dz² is +0.04, with z along the axis of Vzz. These counts move charge from anions to cations, so they compare only between sites with like neighbours, and to about 0.03 electron. A positive imbalance makes Vzz more positive, but uneven p orbitals, which aren't counted, often outweigh it.", "The isomer shift is against a source in Pt, from the density at the nucleus by a straight line that is fitted to the measured shifts of 12 sites. It misses those by nearly a fifth of their range, so the shift isn't given as a value."]}, "run_times": {"this_property": ["r²SCAN single point with electric field gradients (11 atoms, 660 k-points): 5.5 min on 4 vCPUs (Intel Xeon).", "r²SCAN single point with electric field gradients on a coarser k-mesh as a check (11 atoms, 320 k-points): 36 s on 4 vCPUs (Intel Xeon).", "r²SCAN single point (11 atoms, 320 k-points): 22 s on 16 vCPUs (AMD EPYC).", "Together these used 30 vCPU-minutes."]}}